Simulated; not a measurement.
{"formula": "Mg2Ni2Al3", "space_group": "C2/m", "property": "optical response and colour of a metal", "method": {"name": "r²SCAN", "program": "dft", "known_error": "In our tests on 21 metals, its reflectance near 633 nm missed the measured one by 4 percentage points in the median, but by 19 to 28 in copper, TiN and AuAl₂, and in an earlier test by 38 in VN."}, "notes": ["The spectrum is that of independent particles, without local fields or spin–orbit coupling. The free electrons' damping isn't calculated, but taken as 0.1 eV. The transitions between bands are smeared by 0.1 eV, and their lifetimes, which would smooth peaks and dips, are left out.", "A reflectance is a flat surface's at normal incidence, and the colour is that of its mirror reflection in daylight. They and ε are means over polarisations. The film is free-standing and has that mean ε, and the sunlight is AM1.5G. The sphere is far smaller than the wavelength, and a value for a range is a mean over photon energy. The dip is the lowest clear local minimum from 390 to 750 nm, and its place is only rough.", "The lowest plasmon is taken as the first energy at which ε₁ rises through zero with an ε₂ under 2, or under 5 if that zero is sharp. The strongest peak of energy loss can lie far higher. Over 8 eV ε₁ often grazes zero, so the plasmon can be many eV wide, and another zero could have counted. Its energy hasn't been tested against measurement."], "structure": {"cell": {"a": 9.216, "b": 3.909, "c": 6.552, "beta": 113.85}, "sites": [["Mg", "4i", 0.3495, 0, 0.2074], ["Ni", "4i", 0.3725, 0, 0.7992], ["Al", "2a", 0, 0, 0], ["Al", "4i", 0.1398, 0, 0.4463]], "relaxed_in": "r²SCAN", "starting_structure": "a calculated one from the Alexandria database"}, "values": {"unscreened_plasma_energy_of_free_electrons_eV": 5.35, "least_unscreened_plasma_energy_over_polarisations_eV": 3.87, "polarisation_of_plasmon_and_onset": "in the direction in which the crystal conducts best", "lowest_plasmon_eV": 15.59, "interband_onset_eV": null, "reflectance_percent": {"450 nm": 54, "550 nm": 58, "633 nm": 55, "650 nm": 54}, "permittivity_at_633_nm": {"ε1": 1.9, "ε2": 22}, "dip_in_reflectance": {"wavelength_nm": 670, "reflectance_percent": 53}, "interband_ε2": {"0.5 eV": 60, "0.75 eV": 31, "1 eV": 21, "1.25 eV": 22, "1.5 eV": 20, "2 eV": 22, "3 eV": 18, "5 eV": 5.9}, "colour_CIELAB": {"L*": 80, "a*": -2, "b*": 2, "C*": 3}, "sunlight_absorbed_by_an_opaque_piece_percent": 38, "daylight_through_a_10_nm_film_percent": 20, "width_of_hyperbolic_range_eV": 0.0, "absorption_of_a_small_sphere_in_water_um2_per_um3": {"400 to 700 nm": 14, "700 to 1350 nm": 5.9}, "mean_interband_ε2_from_800_to_2500_nm": 28}, "ground_state": {"method": "r²SCAN", "program": "dft", "energy_above_hull_meV_per_atom": 67, "magnetic_order": "none"}, "notes_on_the_results": {"notes": ["The free electrons' plasma energy is 5.35 eV (6.6 along b, 5.2 nearly perpendicular to the ab plane and 3.9 at 7° from a). The plasmon is given for light polarised in the direction in which the crystal conducts best. With the transitions between bands, the lowest plasmon lies at 15.59 eV, where that polarisation's ε₁ rises through zero and ε₂, with the free electrons' part, is 0.40.", "Up to 8 eV, the mean ε₂ of the transitions between bands has a local peak of 23 at 2.1 eV. For light polarised in the direction in which the crystal conducts best, the ε₂ of the transitions between bands is already over 1 at 0.3 eV, the lowest energy that is looked at, so no onset is given. A clear window, in which it stays under 1 just above the plasmon, is looked for only where the plasmon lies under 5 eV.", "At 633 nm, by axis, ε is −1.8 + 18i along b, −0.31 + 20i at 21° from a and 7.8 + 29i at 45° from c. Depending on the polarisation, the reflectance runs from 54 to 56%, a contrast of 2 points.", "The absorption of a small sphere of it in water has no strong, clear peak between 0.5 and 5 eV, but rises to 84 μm² per μm³ by 5 eV. The sphere's plasmon needs ε₁ near −3.5 and a small ε₂.", "From 1.45 eV to 2.17 eV, ε₁ is negative for one polarisation and positive for another, and that is the widest of several such stretches. But to count as hyperbolic it has to be larger in size than ε₂ in both, and no such range is 0.05 eV wide. Within that stretch it comes nearest at 1.74 eV, where ε is −5.5 + 15i along b and 7.7 + 20i at 45° from c."]}, "run_times": {"this_property": ["r²SCAN single point with independent-particle optics (7 atoms, 525 k-points, 78 bands, k·p interpolation between the k-points): 75 s on 4 vCPUs (AMD EPYC)."]}}